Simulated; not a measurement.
{"fragment": "Rh(CH2CHCH2)3", "formula": "RhC9H15", "covered_by": "CO*, 13 in the cell, or 7.3 a nm²", "face": "Rh(211)", "about": "Part of a network of reactions for the thermal atomic layer deposition of Rh on itself. The slab was cut from the crystal at rev-vdW-DF2's lattice (a = 3.811 Å), and is 8.4 Å thick, with its lowest 50% of atoms held. It has (111) terraces three atoms wide, between (100) steps. In rev-vdW-DF2's tests of this slab with Cl, CO and an adatom, a finer k-mesh than the energies' moved an energy of adsorption by up to 0.02 eV (1.3%), a wider cell (where the site was the same) by 0.006 eV (0.4%), and more held layers by 0.03 eV (1.7%), where the percentages are of those energies' mean size. The clean slab has no moment in rev-vdW-DF2, but r²SCAN+rVV10 has a magnetic state that is 2 meV an atom lower, which isn't used.", "method": "Plane-wave PAW DFT in our DFT code. rev-vdW-DF2 made the structures and vibrations, from starts that learned potentials proposed, and r²SCAN+rVV10, optB88-vdW and RPBE are single points on those structures. optB88-vdW is close kin to rev-vdW-DF2, so their agreement shows little. RPBE has no dispersion, so it binds large fragments too weakly, to the slab and to each other. A star marks what is adsorbed. Energies are electronic, with no zero-point energy unless they say so. PET-MAD ran with D3 dispersion. The slab is Rh120, with its lowest 60 atoms held, in a cell of 1.78 nm² by 30 Å, with a dipole correction. Its k-mesh is 2×2 shifted for structures and 2×2 shifted for energies, which are extrapolated from a Gaussian smearing of 0.2 eV. Each energy had a search for lower electronic states. rev-vdW-DF2's also tested for a magnet, and the other methods have spin only where it found one. In a bond or a structure the slab's atoms are marked (s) and the layer's (l), and z is from the slab's highest atom under the layer alone. Atoms count as bonded within 1.22 times the sum of their covalent radii plus 0.1 Å, and hollows of different stacking aren't told apart. Wavenumbers are with the slab held still, so by the reduced mass the stretch of a bond to one of its atoms is too low, by up to about half where that atom is much the lighter. The layer is held still too, so the stretch of a heavy atom's bond to one of its light atoms can be several times too low. The layer's copies are spectators, and whatever the equation names is added to them. Every structure has that same count, which stay whole on the slab but are arranged anew, and its energy is taken against the layer alone, as its own search arranged it, which needn't be the lowest way. What is added can squeeze the spectators into the rest of a small cell, which can cost more than on a wide face at this coverage. Only a metal atom that is added, bare or in a complex, may bond to spectators, and not if one of its ligands is their like. Any other bond to one counts as another species, and so as another step. Whether such a layer would form, or last at a process's temperature, isn't tested here.", "the_layer_alone_in_rev-vdW-DF2": {"copies_by_their_bonds": {"C to 2 Rh": 9, "C to 3 Rh": 4}}, "known_errors": ["Against 9 binding energies of H, O and small molecules on Ru, Rh and Ir, derived from measurements, the mean absolute error was 0.33 eV (29% of the mean size) in rev-vdW-DF2, 0.49 (43%) in r²SCAN+rVV10, 0.33 (29%) in optB88-vdW and 0.29 (25%) in RPBE. In rev-vdW-DF2, all of them were too strong. RPBE's error is mostly that of NH₃ and two alkanes, which it binds too weakly or not at all. In rev-vdW-DF2, 7 differences between them of over 0.2 eV (0.61 on average) were 25% off, and 100% had the right sign. So rev-vdW-DF2 missed our pass mark (0.2 eV and 25%, with differences under 50% off and 85% right in sign). Trends between faces are barely tested. No measured case had a halogen, a precursor or a large ligand, or was on Mo or a compound.", "In all 26 whole reactions that were checked against tabulated enthalpies (of metal halides, carbonyls and RuO₄), all four methods put the way from the gaseous precursor to the film too far uphill, by a mean 1.6 to 1.9 eV a molecule (47% to 57% of the mean size). Their spread doesn't show this error, and how it's shared among the steps is unknown.", "That check is of clean faces. Among spectators only two values were checked, water's binding among O on Ru and CO's barrier to burning among O on Rh (with 0.44 of a layer, against the measured 0.5), and the mean absolute error was 0.18 eV (20% of the mean size) in rev-vdW-DF2, 0.33 (37%) in r²SCAN+rVV10, 0.18 (21%) in optB88-vdW and 0.27 (30%) in RPBE. These are too few for a pass.", "A lower arrangement may exist. A fragment that is no step's reactant has seldom had such a start.", "Of 161 random states and tops on covered faces, a search twice as long from another seed found one lower by over 0.1 eV for 29 (18%), by 1.12 eV at most, and only a higher one for 25. It found one for 1 of the 2 that had none.", "In 14 random cases with no spin in the narrower cells, VASP's r²SCAN+rVV10 gave the saddles' heights over their two ends within 0.008 eV of this program's on average (1.0% of their mean size), and 0.04 eV at worst."], "search": "The learned potential PET-MAD relaxed 56 starts, and then 32 changes to the lowest. The starts brought the free molecule down onto the layer or into a hole in it, or took its poses from the clean face, so a lower form may lie behind a barrier. Another learned potential relaxed the lowest again. DFT relaxed 6 of the proposed structures. The given state is from one that was taken from the path of a step.", "reaction": "Rh(CH2CHCH2)3(g) → Rh(CH2CHCH2)3*", "its_energy_eV": {"covered": {"rev-vdW-DF2": -2.52, "r²SCAN+rVV10": -3.25, "optB88-vdW": -2.5, "RPBE": 1.67, "range": "4.92 eV, 198% of their mean size (0.75 eV without RPBE)", "signs": "differ, but only by RPBE's"}, "clean": {"rev-vdW-DF2": -4.3, "r²SCAN+rVV10": -4.99, "optB88-vdW": -4.16, "RPBE": -1.69}}, "rise_from_the_clean_face_eV": {"rev-vdW-DF2": 1.77, "r²SCAN+rVV10": 1.74, "optB88-vdW": 1.66, "RPBE": 3.36, "range": "1.70 eV, 80% of their mean size (0.11 eV without RPBE)", "signs": "agree"}, "in_rev-vdW-DF2": {"bonded": "Rh to 5 Rh; C to 1 Rh (×5)", "bonded_on_the_clean_face": "Rh to 5 Rh; C to 1 Rh (×3); C to 2 Rh (×3); H to 1 Rh (×2)", "bonds_to_the_slab_Å": {"Rh1–Rh(s)": [2.68, 2.76, 2.83, 2.86, 2.94], "C5–Rh(s)": [2.23], "C7–Rh(s)": [2.23], "C10–Rh(s)": [2.26], "C13–Rh(s)": [2.13], "C23–Rh(s)": [2.1]}, "own_bonds_Å": {"Rh1–C2": 2.1, "C2–C5": 1.47, "C5–C7": 1.41, "C10–C13": 1.42, "Rh1–C15": 2.28, "C13–C15": 1.46, "Rh1–C18": 2.15, "Rh1–C21": 2.27, "C18–C21": 1.4, "C21–C23": 1.46}, "bader_charge_e": 0.29, "bader_charges_e": {"Rh1": 0.29, "C2": -0.08, "C5": -0.06, "C7": -0.11, "C10": -0.15, "C13": -0.07, "C15": -0.09, "C18": -0.06, "C21": -0.05, "C23": -0.1}, "work_function_eV": {"the_layer_alone": 6.81, "with_it": 6.07}, "wavenumbers_cm-1": "68 85 106 117 141 155 170 177 187 225 233 268 289 292 299 328 331 361 369 411 447 488 526 561 633 653 714 728 749 794 871 887 891 932 944 948 961 966 984 1004 1007 1024 1032 1055 1081 1162 1175 1184 1211 1214 1231 1342 1348 1364 1392 1401 1428 1440 1446 1472 2940 2952 2977 3014 3017 3019 3022 3025 3030 3031 3102 3113 3120 3130 3132", "to_the_nearest_spectators_Å": ["H16–O(l) 2.24", "H9–O(l) 2.32", "H8–C(l) 2.38"], "structure_Å": "Rh1 0.00 0.00 0.96; C2 1.36 -1.25 1.96; H3 2.31 -0.73 2.11; H4 0.91 -1.44 2.95; C5 1.52 -2.54 1.27; H6 0.60 -3.09 1.03; C7 2.68 -3.32 1.42; H8 3.48 -2.94 2.06; H9 2.58 -4.41 1.43; C10 -2.07 -3.11 1.86; H11 -2.86 -3.86 1.92; H12 -1.13 -3.38 2.34; C13 -2.45 -1.74 1.94; H14 -3.51 -1.47 1.91; C15 -1.52 -0.75 2.48; H16 -2.03 0.13 2.86; H17 -0.85 -1.18 3.22; C18 0.10 1.25 2.71; H19 -0.82 1.82 2.83; H20 0.40 0.66 3.58; C21 1.10 1.77 1.87; H22 2.13 1.47 2.06; C23 0.89 3.04 1.17; H24 1.50 3.83 1.62; H25 -0.16 3.34 1.14; Rh(s) 0.34 -1.50 -1.55; Rh(s) -0.19 1.14 -1.55; Rh(s) 2.18 0.24 -0.83; Rh(s) -1.80 -1.97 -0.08; Rh(s) -2.34 0.71 -0.13; Rh(s) 2.67 -2.46 -0.64; Rh(s) 1.63 2.89 -0.80; O(l) -3.48 1.78 2.39; O(l) 2.36 -6.72 1.40; C(l) 5.48 -1.85 1.37"}, "notes": ["Rh(CH2CHCH2)3* is bound differently on the clean face (Rh to 5 Rh; C to 1 Rh (×3); C to 2 Rh (×3); H to 1 Rh (×2)), so the two faces' values are of unlike states."], "doubts": ["Some of these results are doubtful; see the notes after them."], "notes_on_the_results": {"doubts": ["In rev-vdW-DF2 1 of 6 starts of Rh(CH2CHCH2)3* didn't stay as they were. The lowest of those became Rh(CH2CHCH2)2* + CH2CHCH2*, 0.32 eV below the given state, which may be short-lived.", "In rev-vdW-DF2 2 of 4 starts of Rh(CH2CHCH2)3* on the clean face didn't stay as they were. The lowest of those became Rh(CH2CHCH2)2* + CH2CHCH2*, 0.73 eV below the given state, which may be short-lived.", "On PET-MAD 13 of 112 starts of Rh(CH2CHCH2)3* on the clean face broke up, so it may split as it lands. Its state is only the lowest that stayed whole."]}, "run_times": ["a search for a fragment's layers with the learned potential PET-MAD (192 atoms): 8,826 s on 16 vCPUs (AMD EPYC).", "anneals by molecular dynamics, and relaxations with a learned potential, and not DFT (146 atoms): 90 s on one shared H100.", "relaxations with a learned potential, and not DFT, 2 runs (146 to 171 atoms): 2 to 4 s each on one shared H100.", "rev-vdW-DF2 relaxation of a slab in our DFT code, 10 runs (146 to 171 atoms): 480 to 4,116 s each on 16 vCPUs (AMD EPYC, Intel Xeon).", "rev-vdW-DF2 single point on a slab in our DFT code, with a search for lower electronic states, 5 runs (146 atoms): 87 to 681 s each on 16 vCPUs (AMD EPYC).", "a search for a fragment's poses with the learned potential PET-MAD (145 atoms): 4,305 s on 16 vCPUs (Intel Xeon).", "a search for a fragment's poses among spectators with the learned potential PET-MAD (171 atoms): 2,146 s on 16 vCPUs (Intel Xeon).", "r²SCAN+rVV10 single point on a slab in our DFT code, with a search for lower electronic states, 4 runs (146 to 171 atoms): 292 to 1,563 s each on 16 vCPUs (AMD EPYC, Intel Xeon).", "optB88-vdW single point on a slab in our DFT code, with a search for lower electronic states, 4 runs (146 to 171 atoms): 104 to 491 s each on 16 vCPUs (AMD EPYC, Intel Xeon).", "RPBE single point on a slab in our DFT code, with a search for lower electronic states, 4 runs (146 to 171 atoms): 108 to 252 s each on 16 vCPUs (Intel Xeon).", "a run of our DFT code that needed more memory, 2 runs (171 atoms): 780 to 2,795 s each on 16 vCPUs (AMD EPYC, Intel Xeon).", "rev-vdW-DF2 single point on a slab in our DFT code, with a search for lower electronic states, 2 runs (171 atoms): 378 to 426 s each on 32 vCPUs (AMD EPYC, Intel Xeon).", "rev-vdW-DF2 force constants of an adsorbate by finite differences in our DFT code, 5 runs (171 atoms): 3,326 to 5,663 s each on 16 vCPUs (Intel Xeon).", "rev-vdW-DF2 relaxation with a molecule's height held in our DFT code, with the learned potential PET-MAD choosing the steps, 2 runs (171 atoms): 1,051 to 1,148 s each on 16 vCPUs (AMD EPYC)."]}